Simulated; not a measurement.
{"formula": "Na2ThF6", "space_group": "P321", "property": "Seebeck coefficient against doping and temperature", "of": {"carriers": "holes"}, "method": {"name": "Boltzmann equation at a constant relaxation time, on r²SCAN's bands with spin–orbit coupling", "program": "The DFT code and BoltzTraP2 26.3.1", "known_error": "In our only tests with gaps over 1 eV in r²SCAN, on three oxides and TiCoSb, whose gaps reach 2.2 eV, it fell short of all 14 measured coefficients, typically by a third."}, "notes": ["BoltzTraP2 interpolated the bands from 80 k-points that symmetry leaves distinct, and misses further points near the edges by about 1 meV.", "Each mass is that of one parabolic band with as many holes and the same conductivity or Seebeck coefficient.", "The values without an axis are for grains of all orientations side by side.", "While one sign of carrier conducts, the coefficient depends on how the relaxation time changes with energy, and not on its length. The second set of values has scattering in proportion to the density of states, which in doped crystals missed measurements by more, nearly always falling short, and sometimes had the wrong sign.", "Doping only moves the Fermi level in the static crystal's bands, which is crude at 10²¹ per cm³. Phonon drag and polarons are left out, and whether the crystal can be so doped or so heated isn't calculated.", "The remaining notes are on the crystal's structure and ground state.", "The gap of a halide in r²SCAN is typically 25 to 35% too narrow, by our tests.", "With spin–orbit coupling a gap in r²SCAN is usually too narrow, so it needn't be nearer the real one than the gap without."], "caution": "Some of these results are doubtful; see the notes after them.", "structure": {"cell": {"a": 5.946, "c": 3.838}, "sites": [["Na", "2d", "1/3", "2/3", 0.4111], ["Th", "1a", 0, 0, 0], ["F", "3e", 0.618, 0, 0], ["F", "3f", 0.2536, 0, 0.5]], "relaxed_in": "r²SCAN", "starting_structure": "a calculated one from the Materials Project"}, "values": {"net_doping_per_cm3": [1e+18, 1e+19, 1e+20, 1e+21], "seebeck_coefficient_microvolt_per_K": {"300 K": [773, 575, 377, 179], "600 K": [827, 629, 430, 232], "900 K": [859, 661, 463, 264]}, "seebeck_coefficient_with_scattering_by_density_of_states_microvolt_per_K": {"300 K": [753, 555, 357, 161], "600 K": [804, 605, 407, 207], "900 K": [835, 637, 438, 239]}, "seebeck_coefficient_by_axis_microvolt_per_K": {"a": {"300 K": [765, 567, 369, 172], "600 K": [819, 621, 422, 224], "900 K": [849, 651, 452, 253]}, "c": {"300 K": [794, 596, 397, 197], "600 K": [844, 646, 448, 248], "900 K": [879, 681, 482, 284]}}, "conductivity_over_relaxation_time_1e18_per_ohm_m_s": {"300 K": [0.0052, 0.052, 0.51, 4.9], "600 K": [0.0039, 0.039, 0.39, 3.7], "900 K": [0.0029, 0.029, 0.29, 2.7]}, "conductivity_over_relaxation_time_by_axis_1e18_per_ohm_m_s": {"a": {"300 K": [0.0056, 0.056, 0.56, 5.2], "600 K": [0.004, 0.04, 0.4, 3.7], "900 K": [0.0028, 0.028, 0.28, 2.6]}, "c": {"300 K": [0.0042, 0.042, 0.43, 4.3], "600 K": [0.0037, 0.037, 0.37, 3.6], "900 K": [0.003, 0.03, 0.3, 2.9]}}, "fermi_level_below_the_valence_band_top_eV": {"300 K": [-0.18, -0.12, -0.06, 0.01], "600 K": [-0.41, -0.29, -0.17, -0.04], "900 K": [-0.65, -0.47, -0.29, -0.11]}, "conductivity_mass_in_electron_masses": {"300 K": [5.4, 5.4, 5.5, 5.7], "600 K": [7.2, 7.2, 7.3, 7.6], "900 K": [9.8, 9.8, 9.9, 10]}, "seebeck_mass_in_electron_masses": {"300 K": [8.7, 8.7, 8.7, 8.0], "600 K": [6.6, 6.6, 6.6, 6.3], "900 K": [5.7, 5.7, 5.7, 5.5]}, "highest_power_factor_over_relaxation_time_1e10_W_per_m_K2_s": {"300 K": 16, "600 K": 20, "900 K": 19}, "doping_at_that_power_factor_per_cm3": {"300 K": 1e+21, "600 K": 1e+21, "900 K": 1e+21}, "seebeck_coefficient_at_that_power_factor_microvolt_per_K": {"300 K": 179, "600 K": 232, "900 K": 264}, "gap_of_these_bands_eV": 7.2}, "ground_state": {"method": "r²SCAN", "program": "dft", "energy_above_hull_meV_per_atom": 0, "magnetic_order": "none"}, "notes_on_the_results": {"notes": ["The holes are so heavy that they may hop rather than move in bands, which the calculation assumes.", "The bands have a gap of 7.20 eV, against a gap of 7.35 eV without spin–orbit coupling. r²SCAN puts empty f bands too low and filled ones too high, so these results would be unreliable if the narrow f bands of Th lay near a band edge, which this calculation doesn't tell.", "Within 0.3 eV of their top, the valence bands have maxima at L (one valley, in one spin–orbit branch), at L (3 valleys, in one spin–orbit branch), at Γ (one valley, 0.06 eV lower), at Γ (one valley, 0.12 eV lower) and further off at other points. Valleys with a barrier of under 15 meV between them count as one. Where the coupling parts the spins, a valley that is named for a point may lie beside it.", "The highest power factor is sought among the dopings of 10¹⁷ to 10²¹ per cm³ that give the coefficient the carriers' own sign, and leave the Fermi level within 0.5 eV of the gap. At 300, 600 and 900 K it is still rising at one of those limits."]}, "run_times": {"this_property": ["r²SCAN+SOC single point with band energies, 2 runs (9 atoms, 96 k-points): 9 s (bands at 54 k-points) and 13 s (bands at 62 k-points) on 16 vCPUs (AMD EPYC).", "BoltzTraP2, band interpolation and Boltzmann transport (9 atoms, 32 bands, 80 irreducible k-points): 11 s on 4 vCPUs (AMD EPYC).", "BoltzTraP2, band interpolation and search for valleys (9 atoms, 32 bands, 80 irreducible k-points): 3 s on 4 vCPUs (AMD EPYC).", "Together these used 6.8 vCPU-minutes."]}}